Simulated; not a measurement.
{"material": "Fd-3m La₂Zr₂O₇(110) on Im-3m W(110)", "what": "A dielectric film's permittivity, and the inverse capacitance of its ideal interface, calculated in r²SCAN+rVV10", "check_against_measurements": "The interface capacitance from this method failed its check against measurements, so it is only an ideal, abrupt interface's and shouldn't be taken for a real device's. On six measured capacitors it did worse than guessing, being about 60 m²/F too low for two of amorphous Al₂O₃, for which sapphire stood in, and from 7 too low to 9 too high for the others. The permittivities were far better than guessing, but also missed the bars that were set beforehand: the static one through a few crystals with soft modes, and the electronic one narrowly.", "cell": {"method": "Both lattices are from r²SCAN+rVV10 in VASP, and the electrode is strained to fit the film. This is the pair's smallest fit, whose faces needn't be those that would grow. The learned potential PET-MAD, with D3's dispersion, relaxed 32 placings and chose the endings and how the two lie. r²SCAN+rVV10 in our DFT code then relaxed the stack to 0.01 eV/Å, within any symmetry that it nearly had, and with the electrode's last 3 Å held where that potential left it. The DFT runs have no spin. It wasn't searched for unstable modes, and nothing tests whether the two would react.", "film": {"bulk_lattice_lengths_A": [10.784, 10.784, 10.784], "atoms": 132, "thickness_between_outer_atoms_A": 23.4, "plane_at_the_interface_before_relaxing": "1 La and 1 Zr and 2 O"}, "electrode": {"bulk_lattice_lengths_A": [3.159, 3.159, 3.159], "atoms": 60, "thickness_between_outer_atoms_A": 9.4, "plane_at_the_interface_before_relaxing": "12 W", "strain_in_the_plane": "−1.5% and −1.5%"}, "shortest_distance_across": "1.87 Å, from the electrode's W to the film's O"}, "definitions": "The permittivity is along the film's normal. For a film of thickness t, 1/C per area is t/(ε ε₀) plus this one interface's inverse capacitance, and a capacitor's other interface adds its own. t counts from where the film would begin if all its atoms had the density of its middle, and each Å by which that plane is moved into the film adds 11.29/ε m²/F. A negative value only means that the film acts thinner than t. The added oxide thickness is the same quantity in Å of SiO₂. The electrode's imperfect screening is included. A small part of that, the Fermi level's rise within its bands, was worked out from its levels outside the program. Here t counts from 2.22 Å above the electrode's highest atom. Our DFT code's own output counts t from the input's dielectric_boundary, midway between the two sides, and lacks that small part, so it prints another value.", "with_relaxed_ions": {"method": "r²SCAN+rVV10, on 4×3 k-points with 0.15 eV of Gaussian smearing. A charged sheet over the film draws in 3×10¹² electrons per cm², and the values come from a straight line through the potential's change in the film. The ions relax in its field, at 0 K, with the film free along its normal and in shear but clamped in its plane. Constant forces cancel those that the first relaxation left.", "program": "Our DFT code (PAW, 500 eV)", "known_error": "The permittivity was a median of 4% from measurements at room temperature, on 39 crystals, but four of the five measured above 30 came out 18 to 110% too high. The inverse capacitance failed its check, and in trials on about 40 stacks a thicker film, a tighter relaxation or an electrode's finer k-mesh moved it by up to 0.8 m²/F, but for one that then fell into another structure.", "warnings": ["Some of these results are doubtful; see the notes after them."], "errors_from_the_lines_bend_and_any_leak_alone": {"permittivity": 0.8, "inverse_capacitance_m2_per_F": 0.1}, "static_permittivity": 28.3, "inverse_interface_capacitance_m2_per_F": 0.6, "added_oxide_thickness_A": 0.2, "notes_on_the_results": {"warnings": ["The gate stack's results may be inaccurate because the permittivity varies by 2.8% near the middle of the film. Use a thicker film of one material."]}}, "with_frozen_ions": {"method": "r²SCAN+rVV10, on 4×3 k-points with 0.15 eV of Gaussian smearing. A charged sheet over the film draws in 3×10¹² electrons per cm², and the values come from a straight line through the potential's change in the film. The ions are frozen.", "program": "Our DFT code (PAW, 500 eV)", "known_error": "The permittivity was 5% too high on average, against 36 measured crystals. This inverse capacitance wasn't compared with measurements. A k-mesh twice as fine moved it by up to 0.3 m²/F on ten electrodes. VASP repeated it within 0.5 on five of the six stacks that had a value in both codes.", "errors_from_the_lines_bend_and_any_leak_alone": {"permittivity": 0.01, "inverse_capacitance_m2_per_F": 0.1}, "electronic_permittivity": 4.49, "inverse_interface_capacitance_m2_per_F": 4.3, "added_oxide_thickness_A": 1.5}, "bulk_crystal": {"method": "The dielectric response of the film's bulk crystal in r²SCAN+rVV10, along the film's normal, at 0 K and in a fixed cell", "program": "our DFT code", "known_error": "Against measurements, the electronic value was 5% too high on average (41 crystals). The static one was a median of 5% off (43), but up to 60% too high where a mode is soft, and over three times too high in rutile.", "pressure_at_this_lattice_GPa": 0.1, "static_permittivity": 28.1, "electronic_permittivity": 4.48}, "structure": {"about": "As relaxed above. The first 132 atoms are the film's.", "cell_in_the_plane_A": [[7.625, 0.0], [0.0, 10.784]], "symbols": "O O La Zr O O La La Zr Zr O O O O O O O O O O La La Zr Zr O O O O La La Zr Zr O O O O O O O O O O La La Zr Zr O O O O La La Zr Zr O O O O O O O O O O La La Zr Zr O O O O La La Zr Zr O O O O O O O O O O La La Zr Zr O O O O La La Zr Zr O O O O O O O O O O La La Zr Zr O O O O La La Zr Zr O O O O O O O O La Zr O O W W W W W W W W W W W W W W W W W W W W W W W W W W W W W W W W W W W W W W W W W W W W W W W W W W W W W W W W W W W W", "positions_A": "2.19 2.72 40.59; 5.62 2.72 40.59; 7.71 4.17 40.39; 3.90 3.82 40.29; 5.39 5.36 40.07; 2.41 5.36 40.07; 5.82 1.35 38.59; 1.98 1.35 38.59; 5.72 6.54 38.46; 2.09 6.54 38.46; 7.71 2.91 38.54; 3.90 0.12 38.53; 3.90 7.48 38.53; 0.09 6.08 38.80; 3.90 3.17 38.45; 0.09 10.60 38.55; 5.53 5.31 36.92; 6.16 8.08 37.10; 1.65 8.07 37.10; 2.28 5.31 36.92; 3.90 9.37 36.87; 7.71 3.88 36.48; 3.90 3.94 36.50; 7.71 9.48 36.83; 2.32 2.65 36.26; 1.68 10.72 36.27; 6.13 10.72 36.27; 5.48 2.65 36.26; 1.97 6.79 34.72; 5.83 6.79 34.72; 2.00 1.25 34.71; 5.81 1.25 34.71; 3.90 8.09 34.80; 0.09 5.39 34.70; 0.09 2.19 34.71; 3.90 0.46 34.67; 0.09 8.54 34.78; 3.90 4.92 34.71; 1.67 -0.05 33.13; 2.32 2.66 33.14; 5.48 2.66 33.14; 6.13 -0.05 33.13; 0.09 4.05 32.78; 3.90 9.42 32.87; 0.09 9.38 32.86; 3.90 4.00 32.79; 6.14 8.04 32.52; 5.48 5.36 32.48; 2.32 5.36 32.48; 1.66 8.04 32.52; 5.81 1.31 30.92; 1.99 1.31 30.92; 5.80 6.70 30.91; 2.00 6.70 30.92; 0.09 2.66 30.90; 3.90 -0.04 30.93; 3.90 7.60 30.92; 0.09 5.83 30.91; 3.90 3.13 30.90; 0.09 10.27 30.93; 5.47 5.36 29.34; 6.14 8.06 29.34; 1.67 8.06 29.34; 2.32 5.37 29.34; 3.90 9.39 29.03; 0.09 4.01 28.99; 3.90 4.02 28.99; 0.09 9.41 29.02; 2.32 2.67 28.67; 1.67 -0.03 28.69; 6.14 -0.03 28.68; 5.48 2.67 28.66; 1.99 6.71 27.11; 5.81 6.71 27.10; 1.99 1.31 27.11; 5.81 1.31 27.11; 3.89 8.06 27.11; 0.10 5.36 27.10; 0.09 2.20 27.09; 3.90 0.43 27.10; 0.11 8.54 27.10; 3.89 4.89 27.09; 1.66 -0.04 25.53; 2.34 2.65 25.52; 5.48 2.65 25.51; 6.13 -0.02 25.51; 0.10 4.00 25.18; 3.90 9.44 25.22; 0.07 9.41 25.19; 3.91 4.00 25.16; 6.11 8.05 24.94; 5.51 5.35 24.93; 2.33 5.35 24.86; 1.64 8.06 24.83; 5.80 1.36 23.31; 2.03 1.36 23.29; 5.82 6.66 23.34; 1.98 6.67 23.31; 0.09 2.68 23.26; 3.92 -0.06 23.26; 3.89 7.55 23.30; 0.09 5.81 23.31; 3.92 3.16 23.26; 0.10 10.33 23.27; 5.43 5.37 21.80; 6.20 8.17 21.97; 1.69 8.05 21.68; 2.29 5.38 21.69; 3.99 9.15 21.50; 7.67 4.09 21.29; 3.90 4.12 21.24; 7.73 9.35 21.42; 2.32 2.70 21.06; 1.78 10.75 21.11; 6.09 10.75 21.00; 5.52 2.75 21.00; 1.96 6.67 19.48; 5.71 6.49 18.85; 1.96 1.28 19.64; 5.93 1.34 19.59; 3.95 8.14 19.36; 7.62 5.51 19.53; 0.14 2.17 19.45; 3.94 1.08 19.12; 7.57 8.52 19.51; 3.87 5.11 19.44; 1.72 10.48 18.29; 6.24 0.03 17.99; 4.02 9.86 17.73; 0.09 9.45 17.71; 5.98 8.26 17.15; 1.13 7.52 17.23; 6.14 0.18 6.00; 7.41 1.08 8.18; 6.14 0.17 10.45; 7.40 1.08 12.71; 6.16 0.20 14.94; 6.14 2.87 6.00; 7.41 3.77 8.18; 6.14 2.88 10.44; 7.41 3.77 12.71; 6.14 2.88 14.92; 1.06 1.97 6.00; 2.32 2.87 8.18; 1.05 1.98 10.44; 2.32 2.88 12.71; 1.06 1.99 14.93; 3.60 1.08 6.00; 4.87 1.97 8.18; 3.60 1.08 10.45; 4.86 1.98 12.71; 3.58 1.07 14.86; 6.14 5.57 6.00; 7.41 6.47 8.18; 6.14 5.57 10.45; 7.41 6.49 12.74; 6.15 5.55 14.88; 1.06 4.67 6.00; 2.32 5.57 8.18; 1.05 4.67 10.46; 2.31 5.59 12.74; 1.05 4.67 14.93; 3.60 3.77 6.00; 4.87 4.67 8.18; 3.59 3.78 10.45; 4.86 4.66 12.71; 3.60 3.77 14.95; 6.14 8.27 6.00; 7.41 9.16 8.18; 6.14 8.26 10.45; 7.42 9.13 12.75; 6.06 8.22 15.20; 1.06 7.37 6.00; 2.32 8.27 8.18; 1.05 7.36 10.45; 2.32 8.26 12.67; 1.13 7.39 15.37; 3.60 6.47 6.00; 4.87 7.37 8.18; 3.60 6.46 10.45; 4.87 7.35 12.69; 3.62 6.46 14.89; 1.06 10.06 6.00; 2.32 0.18 8.18; 1.04 10.06 10.45; 2.32 0.20 12.67; 1.07 10.10 14.85; 3.60 9.16 6.00; 4.87 10.06 8.18; 3.59 9.16 10.44; 4.90 10.05 12.70; 3.56 9.14 14.78"}, "run_times": ["structure search with the learned potential PET-MAD and D3 (192 atoms): 458 s on 16 vCPUs (AMD EPYC).", "r²SCAN+rVV10 relaxation of the stack in our DFT code (192 atoms): 1,334 s on 32 vCPUs (AMD EPYC).", "r²SCAN+rVV10 gating of the stack with frozen ions in our DFT code (192 atoms): 1,114 s on 60 vCPUs (Intel Xeon).", "r²SCAN+rVV10 gating of the stack with relaxed ions in our DFT code (192 atoms): 11,536 s on 60 vCPUs (Intel Xeon).", "r²SCAN+rVV10 dielectric response of the bulk crystal in our DFT code (22 atoms): 235 s on 16 vCPUs (AMD EPYC)."]}